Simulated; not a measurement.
{"material": "amorphous SiO₂/largely crystalline HfO₂ with an oxide layer of 75% Sr and 25% Lu", "family": "dipole layers between amorphous silica and largely crystalline hafnia", "design": {"dopant": "Sr", "codopant": "Lu", "share": 25}, "added_cations_1e14_per_cm2": {"Lu": 1.81, "Sr": 5.44}, "method": "Learned potentials made this structure. NEP89 quenched the two films, and PET-MAD relaxed them, and then, with every mass set to 25 u, melted the middle of the stack at 5000 K, held it at 3200 K for 4.5 ps, cooled it to 1400 K in 9 ps and then to 100 K, and relaxed it. r²SCAN at 500 eV (PAW, Γ point, dipole correction) then relaxed it for up to 12 steps, towards 0.12 eV/Å. Atoms tagged 0 stayed where the potentials put them, and those tagged 2 moved as one body. The undoped stacks' and crystalline oxides' values were calculated beforehand in the DFT code, with the same PAW files. A threshold shift is the vacuum step of a blank, which is the same stack with a layer of HfO₂, less this stack's.", "check_against_measurements": "This method missed its check: for six elements, differences between mean shifts were 0.32 V off, where 0.25 was allowed and predicting no change gives 0.44. That supports a large change's direction, and not its size. The other quantities are unchecked. No measured shift was compared for Lu. Measured with Sr alone, in other stacks: the most negative of five caps of unknown dose (Kirsch et al., Applied Physics Letters, 2008), whose shifts were 0.25 to 0.6 V in size (Sivasubramani et al., VLSI Symposium 2007).", "limits": "There is no silicon channel, gate metal or fixed charge, and the layer was put at the interface by hand. The potentials have no explicit long-range electrostatics. PET-MAD's energies favour large dipoles more than r²SCAN's do, so it probably exaggerates differences between layers. The slab's free faces can set its gap. The melt's height is fixed by an assumed volume for each oxide, which the added thickness mostly repeats.", "note": "This is one small glass. Its step scatters from glass to glass by 0.6 to 1.2 V, depending on the layer, so only the mean of many is a prediction. A state's shares are as the DFT code divides it among the atoms, and another division would give other shares.", "zero_of_the_shifts": "The blank only adds HfO₂ to HfO₂, which should shift nothing, yet its vacuum step lies 0.26 ± 0.05 V from that of the stack with no layer, for an unknown cause. So the zero of these shifts is unsure by about that much, and those from the blank were mostly more negative than the measured ones.", "threshold_shift_of_all_cells_V": {"mean": -1.041, "standard_error": 0.085, "cells": 128, "mean_from_the_stack_with_no_layer": -0.776}, "r2SCAN": {"vacuum_step_hafnia_less_silica_eV": -1.179, "slab_gap_eV": 4.104, "highest_filled_state_shares": {"O": 0.89, "Si": 0.01, "Hf": 0.02, "Lu": 0.07, "Sr": 0.02}, "lowest_empty_state_shares": {"O": 0.59, "Si": 0.06, "Hf": 0.14, "Lu": 0.02, "Sr": 0.19}, "threshold_shift_V": -0.825, "largest_force_left_eV_per_angstrom": 0.113, "dopants": {"Lu": {"effective_coordination_number": 4.95, "oxygen_bond_angstrom": 2.184, "share_of_its_oxygens_on_Si": 0.62, "share_of_its_oxygens_on_Hf": 0.25}, "Sr": {"effective_coordination_number": 5.18, "oxygen_bond_angstrom": 2.553, "share_of_its_oxygens_on_Si": 0.65, "share_of_its_oxygens_on_Hf": 0.42}}, "Si_O_Si_bridges": 41, "oxygens_on_one_Si": 14, "O_O_bonds": 0}, "structure_from_the_learned_potentials": {"cell_angstrom": [10.5, 10.5, 30.0], "elements": "O O Si O Si Si Si O O O O Si O O O O O O O Si O Si O Si O Si Si O O Si O Si O O O O O Si O O Si O Si Si O O Si O O O O Si Si O O O Si O Si O O O O O O O O Si O Si Si O Hf O O Hf O Hf O O Hf O Hf O O O O O Hf Hf O O Hf O O O O Hf O O Hf O O O O O O O Hf Hf O O O O Hf O Hf O Hf Hf O O Hf Hf Hf O O Hf O O Hf O Hf O O O O Hf O Hf O O O O Lu Sr O O O Sr Sr O Sr O O Sr O Lu Sr O O", "tags": "01110001101101101001010101101101101111000100010111111011000110001001110122111111122221211221121121211211112212212122222112221121222221112211212111111111111111111", "positions_angstrom": [[1.367, 3.552, 9.432], [0.306, 5.591, 10.381], [9.163, 5.299, 10.506], [5.594, 5.431, 11.481], [2.68, 0.043, 7.637], [1.785, 3.06, 7.936], [7.221, 2.867, 6.321], [4.653, 0.609, 11.617], [9.006, 9.01, 11.097], [1.906, 1.447, 7.869], [7.165, 10.323, 12.078], [4.17, 9.755, 12.289], [5.672, 4.278, 9.024], [8.35, 3.359, 15.36], [5.324, 8.89, 13.085], [3.459, 10.0, 8.983], [5.623, 2.338, 13.464], [0.466, 3.497, 7.011], [2.461, 7.602, 8.963], [1.874, 3.593, 13.551], [6.526, 1.433, 5.92], [10.308, 0.942, 17.208], [8.234, 2.994, 7.673], [8.036, 10.213, 10.714], [9.153, 5.465, 6.943], [6.914, 9.343, 13.353], [8.319, 2.392, 11.195], [6.089, 9.77, 7.154], [8.857, 1.067, 10.436], [5.331, 2.087, 11.922], [8.081, 5.749, 9.262], [0.095, 9.128, 11.298], [1.882, 4.402, 12.13], [5.876, 3.805, 6.534], [1.969, 1.978, 13.238], [9.592, 6.561, 14.515], [8.79, 5.992, 11.957], [1.712, 4.7, 10.518], [10.291, 7.312, 8.256], [7.688, 7.738, 7.732], [4.943, 3.433, 7.845], [8.704, 2.414, 12.73], [8.811, 6.591, 8.064], [9.366, 3.856, 6.791], [3.839, 0.305, 6.49], [3.715, 8.608, 11.156], [5.399, 0.698, 6.886], [3.244, 5.276, 10.219], [1.089, 10.438, 17.274], [7.939, 8.052, 13.336], [2.929, 9.978, 13.317], [9.31, 7.143, 13.039], [4.012, 5.262, 15.38], [5.242, 8.067, 8.944], [8.958, 3.718, 10.545], [0.458, 3.872, 14.256], [3.756, 8.474, 9.515], [8.5, 3.417, 5.402], [6.584, 8.789, 8.321], [4.326, 3.118, 11.122], [0.172, 7.876, 12.394], [1.533, 9.385, 7.341], [3.312, 3.668, 7.634], [7.314, 9.8, 9.37], [6.703, 2.372, 11.048], [0.505, 9.265, 9.734], [5.182, 1.82, 8.076], [1.539, 0.38, 13.305], [5.313, 5.456, 14.474], [4.793, 4.547, 10.442], [1.046, 8.33, 8.52], [0.8, 10.432, 11.92], [8.291, 9.63, 23.064], [4.793, 0.566, 24.591], [3.07, 4.019, 14.594], [1.362, 0.017, 19.372], [1.348, 9.279, 20.957], [4.558, 5.13, 18.938], [8.062, 6.908, 20.326], [6.617, 9.349, 18.794], [8.28, 0.154, 19.224], [10.038, 5.498, 22.783], [1.286, 4.379, 23.068], [3.041, 0.242, 22.78], [3.039, 5.489, 22.773], [6.687, 1.444, 18.774], [10.041, 0.247, 22.772], [4.857, 1.643, 20.494], [1.234, 5.355, 19.094], [6.541, 6.965, 24.165], [1.289, 0.564, 24.592], [1.06, 5.442, 17.088], [4.825, 0.304, 18.872], [1.286, 3.006, 24.542], [2.9, 3.901, 18.931], [10.008, 9.321, 19.096], [4.786, 3.008, 24.546], [8.392, 5.373, 19.029], [3.038, 2.964, 22.586], [4.628, 0.879, 17.049], [6.576, 2.823, 20.392], [8.288, 5.818, 24.598], [3.039, 9.226, 18.883], [1.24, 4.096, 20.9], [2.991, 6.514, 18.749], [10.138, 1.34, 18.847], [10.039, 8.221, 22.585], [6.54, 8.219, 22.582], [6.497, 8.197, 20.486], [10.04, 6.968, 24.17], [4.79, 5.816, 24.587], [4.776, 9.331, 20.908], [10.041, 2.971, 22.584], [8.306, 4.125, 20.914], [3.041, 6.963, 24.161], [3.04, 8.215, 22.577], [10.042, 1.714, 24.166], [6.542, 0.246, 22.774], [6.541, 1.712, 24.17], [3.005, 2.649, 20.528], [8.322, 1.611, 20.65], [8.291, 0.564, 24.592], [1.29, 9.629, 23.064], [3.04, 1.712, 24.17], [10.049, 2.772, 20.488], [4.695, 4.142, 20.836], [8.29, 8.26, 24.538], [3.139, 7.896, 20.388], [4.789, 8.257, 24.535], [8.292, 3.006, 24.54], [4.79, 4.374, 23.067], [6.541, 5.494, 22.776], [8.29, 4.381, 23.07], [1.229, 1.544, 20.79], [8.228, 9.418, 20.934], [5.046, 6.836, 20.066], [1.292, 8.258, 24.536], [4.791, 9.628, 23.064], [6.51, 4.357, 18.954], [10.064, 7.916, 20.485], [1.292, 5.817, 24.594], [9.96, 4.041, 18.889], [6.535, 2.967, 22.589], [1.385, 6.834, 20.643], [9.823, 4.895, 15.979], [7.068, 4.405, 13.404], [0.211, 2.297, 16.458], [0.496, 0.217, 14.487], [8.284, 5.969, 17.143], [3.949, 6.584, 12.779], [6.533, 1.642, 15.836], [4.348, 4.71, 16.878], [2.059, 7.859, 16.817], [3.16, 6.62, 15.194], [10.106, 6.592, 18.988], [2.741, 2.499, 16.813], [2.926, 1.275, 18.989], [9.78, 2.112, 14.457], [8.233, 8.283, 16.183], [7.081, 9.988, 14.787], [8.833, 0.259, 16.996]]}, "structure_after_r2SCAN": {"cell_angstrom": [10.5, 10.5, 30.0], "elements": "O O Si O Si Si Si O O O O Si O O O O O O O Si O Si O Si O Si Si O O Si O Si O O O O O Si O O Si O Si Si O O Si O O O O Si Si O O O Si O Si O O O O O O O O Si O Si Si O Hf O O Hf O Hf O O Hf O Hf O O O O O Hf Hf O O Hf O O O O Hf O O Hf O O O O O O O Hf Hf O O O O Hf O Hf O Hf Hf O O Hf Hf Hf O O Hf O O Hf O Hf O O O O Hf O Hf O O O O Lu Sr O O O Sr Sr O Sr O O Sr O Lu Sr O O", "tags": "01110001101101101001010101101101101111000100010111111011000110001001110122111111122221211221121121211211112212212122222112221121222221112211212111111111111111111", "positions_angstrom": [[1.367, 3.552, 9.432], [0.284, 5.593, 10.36], [9.149, 5.28, 10.494], [5.545, 5.403, 11.482], [2.68, 0.043, 7.637], [1.785, 3.06, 7.936], [7.221, 2.867, 6.321], [4.617, 0.576, 11.544], [8.989, 8.995, 11.074], [1.906, 1.447, 7.869], [7.158, 10.32, 12.088], [4.128, 9.75, 12.265], [5.672, 4.278, 9.024], [8.175, 3.254, 15.298], [5.282, 8.872, 13.043], [3.459, 10.0, 8.983], [5.529, 2.311, 13.39], [0.466, 3.497, 7.011], [2.461, 7.602, 8.963], [1.748, 3.568, 13.524], [6.526, 1.433, 5.92], [10.027, 0.93, 17.17], [8.234, 2.994, 7.673], [8.02, 10.207, 10.72], [9.153, 5.465, 6.943], [6.866, 9.311, 13.33], [8.262, 2.397, 11.124], [6.089, 9.77, 7.154], [8.841, 1.057, 10.427], [5.274, 2.061, 11.844], [8.081, 5.749, 9.262], [0.072, 9.1, 11.292], [1.821, 4.386, 12.114], [5.876, 3.805, 6.534], [1.906, 1.962, 13.204], [9.492, 6.525, 14.506], [8.759, 5.948, 11.945], [1.687, 4.704, 10.512], [10.291, 7.312, 8.256], [7.688, 7.738, 7.732], [4.943, 3.433, 7.845], [8.608, 2.448, 12.663], [8.811, 6.591, 8.064], [9.366, 3.856, 6.791], [3.839, 0.305, 6.49], [3.668, 8.594, 11.147], [5.399, 0.698, 6.886], [3.215, 5.284, 10.219], [0.765, 10.379, 17.213], [7.878, 8.018, 13.271], [2.903, 9.992, 13.307], [9.248, 7.107, 13.027], [3.867, 5.218, 15.345], [5.242, 8.067, 8.944], [8.939, 3.701, 10.471], [0.314, 3.806, 14.203], [3.756, 8.474, 9.515], [8.5, 3.417, 5.402], [6.584, 8.789, 8.321], [4.272, 3.089, 11.039], [0.119, 7.849, 12.396], [1.533, 9.385, 7.341], [3.312, 3.668, 7.634], [7.314, 9.8, 9.37], [6.648, 2.344, 10.968], [0.505, 9.265, 9.734], [5.182, 1.82, 8.076], [1.495, 0.368, 13.277], [5.188, 5.391, 14.466], [4.754, 4.537, 10.424], [1.046, 8.33, 8.52], [0.788, 10.404, 11.89], [7.961, 9.585, 22.972], [4.463, 0.52, 24.499], [2.925, 3.989, 14.577], [1.062, -0.025, 19.293], [1.017, 9.236, 20.864], [4.26, 5.092, 18.89], [7.726, 6.881, 20.201], [6.305, 9.319, 18.705], [7.965, 0.129, 19.152], [9.708, 5.453, 22.691], [0.956, 4.334, 22.976], [2.711, 0.197, 22.688], [2.709, 5.444, 22.681], [6.379, 1.417, 18.687], [9.711, 0.202, 22.68], [4.549, 1.615, 20.401], [0.938, 5.334, 19.024], [6.21, 6.92, 24.073], [0.958, 0.519, 24.501], [0.82, 5.478, 17.02], [4.524, 0.254, 18.797], [0.956, 2.961, 24.45], [2.592, 3.861, 18.84], [9.668, 9.271, 18.991], [4.455, 2.962, 24.454], [8.087, 5.318, 18.934], [2.708, 2.918, 22.494], [4.354, 0.784, 16.96], [6.27, 2.782, 20.304], [7.958, 5.773, 24.507], [2.723, 9.179, 18.793], [0.916, 4.058, 20.808], [2.697, 6.475, 18.696], [9.839, 1.304, 18.792], [9.709, 8.176, 22.494], [6.209, 8.174, 22.49], [6.181, 8.165, 20.402], [9.71, 6.923, 24.078], [4.46, 5.771, 24.496], [4.451, 9.301, 20.811], [9.711, 2.926, 22.493], [8.008, 4.092, 20.816], [2.711, 6.918, 24.069], [2.71, 8.17, 22.485], [9.711, 1.669, 24.074], [6.211, 0.201, 22.682], [6.211, 1.667, 24.078], [2.687, 2.611, 20.434], [8.014, 1.577, 20.569], [7.961, 0.519, 24.5], [0.96, 9.584, 22.972], [2.71, 1.667, 24.078], [9.744, 2.744, 20.399], [4.369, 4.104, 20.758], [7.959, 8.214, 24.446], [2.825, 7.859, 20.305], [4.459, 8.212, 24.443], [7.962, 2.961, 24.448], [4.459, 4.33, 22.975], [6.211, 5.449, 22.684], [7.96, 4.336, 22.978], [0.919, 1.501, 20.709], [7.906, 9.388, 20.845], [4.747, 6.808, 19.982], [0.962, 8.213, 24.444], [4.461, 9.584, 22.972], [6.205, 4.312, 18.884], [9.73, 7.881, 20.392], [0.962, 5.772, 24.502], [9.659, 3.997, 18.766], [6.205, 2.922, 22.497], [1.065, 6.802, 20.558], [9.611, 4.804, 15.959], [6.965, 4.361, 13.392], [-0.007, 2.271, 16.429], [0.428, 0.186, 14.432], [8.024, 5.892, 17.038], [3.908, 6.577, 12.772], [6.358, 1.569, 15.828], [4.133, 4.672, 16.849], [1.824, 7.799, 16.707], [3.043, 6.59, 15.14], [9.786, 6.538, 18.926], [2.526, 2.429, 16.719], [2.627, 1.229, 18.903], [9.629, 2.027, 14.395], [8.145, 8.251, 16.213], [6.997, 9.922, 14.78], [8.542, 0.293, 16.92]]}, "run_times": ["melt and quench of 2 cells with the learned potential PET-MAD, 64 runs (161 atoms): 2,335 to 5,266 s each on 4 vCPUs (AMD EPYC, Intel Xeon).", "r²SCAN relaxation, 128 runs (161 atoms): 110 to 1,275 s each on 16 vCPUs (AMD EPYC, Intel Xeon).", "HSE06 single point, 4 runs (161 atoms): 382 to 676 s each on 16 vCPUs (AMD EPYC)."]}